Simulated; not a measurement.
{"formula": "C11H10Cl2N2O9", "space_group": "P2_12_12", "property": "spin–orbit splittings at the band edges", "method": {"name": "r²SCAN with spin–orbit coupling", "program": "dft", "known_error": "In our tests on 11 semiconductors with no atom heavier than tellurium, r²SCAN's split-off energies were typically 5% under the measured ones (in Carrier and Wei, arXiv:cond-mat/0403409), while its gaps are usually too narrow, and its spin splittings have had only one test against measurement (Sakano et al., arXiv:1205.3005)."}, "notes": ["The bands, and so the gap, were made self-consistent with spin–orbit coupling, with no atom moved.", "Coordinates of k are in the reciprocal axes of the conventional cell.", "The remaining notes are on the crystal's structure and ground state.", "In a crystal of molecules, the gap in r²SCAN+rVV10 was typically 35 to 45% narrower than by G₀W₀ in our tests."], "values": {"r²SCAN_gap_without_the_coupling_eV": 3.26, "r²SCAN_gap_with_the_coupling_eV": 3.26, "valence_top_at": "near k = (0, 0, 0.42)", "conduction_bottom_at": "zone-boundary point k = (0, 0, 0.5)", "valence_spin_splitting_meV": 1, "conduction_spin_splitting_meV": 0, "conduction_spin_splitting_coefficient_α_eV_Å": "under 0.05"}, "structure": {"cell": {"a": 8.43, "b": 14.665, "c": 5.521}, "sites": [["C", "2a", 0, 0, 0.2364], ["C", "4c", 0.128, 0.9528, 0.1011], ["C", "4c", 0.1131, 0.3691, 0.1036], ["C", "4c", 0.1763, 0.4447, 0.2148], ["C", "4c", 0.1942, 0.8757, 0.2045], ["C", "4c", 0.1927, 0.9873, 0.8882], ["H", "4c", 0.0101, 0.3325, 0.1688], ["H", "4c", 0.1241, 0.4706, 0.38], ["H", "4c", 0.1487, 0.8445, 0.3682], ["H", "4c", 0.1449, 0.0483, 0.8061], ["H", "4c", 0.1329, 0.2803, 0.8204], ["O", "2a", 0, 0, 0.4566], ["O", "4c", 0.099, 0.7491, 0.7051], ["O", "4c", 0.1076, 0.588, 0.6667], ["O", "4c", 0.1642, 0.169, 0.2043], ["O", "4c", 0.2471, 0.6809, 0.3889], ["N", "4c", 0.1809, 0.3367, 0.9006], ["Cl", "4c", 0.1978, 0.6713, 0.64]], "relaxed_in": "r²SCAN+rVV10", "starting_structure": "a measured one from the Crystallography Open Database"}, "ground_state": {"method": "r²SCAN+rVV10", "program": "dft", "energy_above_hull_meV_per_atom": 678, "magnetic_order": "none"}, "notes_on_the_results": {"notes": ["Without the coupling, neither edge is a threefold level that lies clear of the other bands, so no split-off energy is given.", "Spins at the valence edge: the band's two branches lie within 1 meV of each other. The edge lies 0.095 Å⁻¹ from the zone-boundary point k = (0, 0, 0.5), where time reversal makes them meet, and 1.3 meV higher than the band there. That is more than the splitting, so the edge has been moved by something else, and no linear coefficient describes it.", "Spins at the conduction edge: the band's two branches lie within 1 meV of each other. Near the zone-boundary point k = (0, 0, 0.5) they have no splitting that is linear in k, or one with a coefficient under 0.05 eV Å.", "The remaining notes are on the crystal's structure and ground state.", "Its volume ends 6% smaller than in the measured structure from which it began. The calculation leaves out thermal and zero-point expansion."]}, "run_times": {"this_property": ["r²SCAN single point (68 atoms, 12 k-points): 47 s on 4 vCPUs (Intel Xeon).", "r²SCAN single point (68 atoms, 60 k-points): 46 s on 16 vCPUs (Intel Xeon).", "r²SCAN single point with band energies, 2 runs (68 atoms, 12 k-points): 31 s (bands at 13 k-points) and 54 s (bands at 36 k-points) on 16 vCPUs (Intel Xeon).", "r²SCAN+SOC single point with band energies (68 atoms, 12 k-points, with a search for the band edges over many further k-points): 5.5 min on 16 vCPUs (Intel Xeon).", "Together these used 2.1 vCPU-hours."]}}